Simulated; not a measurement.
{"formula": "BaMn2F6", "space_group": "P-31m", "property": "electronic permittivity and Born charges", "method": {"name": "HSE06 perturbation theory, with the ions held, on the structure from r²SCAN+U (U = 1.7 eV on Mn), in its magnetic order", "program": "dft", "known_error": "In our tests of HSE06 on 15 magnetic insulators, beside four in which it gave no value or didn't finish, the electronic permittivity was typically 6% from the measured one, and no crystal's mean error was much over 10%, except in two compounds of Eu, whose values were 20 and 51% too high."}, "notes": ["The indices and the reflectance, at normal incidence, hold well below the gap and above the vibrations, and the polarisability is by Clausius and Mossotti's relation. A single permittivity is a mean over directions, and the single index and the reflectance follow from the mean electronic permittivity. The principal indices are listed lowest first, and the birefringence is their spread.", "Tensors have x along a and y in the plane of a and b, and a Born tensor is that of the atom at its site's listed position, with a row for each direction of the field.", "The structure's stability wasn't tested in HSE06.", "The remaining notes are on the crystal's structure and ground state.", "In our tests on five chlorides and bromides, the gap in r²SCAN with a U was up to 1.5 eV too narrow. We have tested no fluoride, whose gap may be several eV too narrow.", "r²SCAN+U can choose the wrong magnetic order, or give one to a crystal that really has none."], "caution": "The crystal's structure or ground state is in some doubt; see the notes after the results.", "values": {"electronic_permittivity": 2.12, "refractive_index": 1.46, "principal_refractive_indices": [1.447, 1.461, 1.461], "birefringence": 0.014, "reflectance_below_the_gap": 0.035, "electronic_polarisability_Å3_per_formula_unit": 9.77, "electronic_permittivity_tensor": [[2.14, 0, 0], [0, 2.14, 0], [0, 0, 2.09]], "born_charges_e": [{"site": "Ba", "mean": 2.61, "tensor": [[2.5, 0, 0], [0, 2.5, 0], [0, 0, 2.82]]}, {"site": "Mn", "mean": 2.24, "tensor": [[2.37, 0, 0], [0, 2.37, 0], [0, 0, 1.98]]}, {"site": "F", "mean": -1.18, "tensor": [[-1.13, 0, -0.41], [0, -1.28, 0], [-0.41, 0, -1.13]]}]}, "structure": {"cell": {"a": 5.602, "c": 5.535}, "sites": [["Ba", "1a", 0, 0, 0], ["Mn", "2d", "1/3", "2/3", 0.5], ["F", "6k", 0.3701, 0, 0.2901]], "relaxed_in": "r²SCAN+U (U = 1.7 eV on Mn)", "starting_structure": "a calculated one from the Alexandria database"}, "ground_state": {"method": "r²SCAN+U", "program": "dft", "energy_above_hull_meV_per_atom": 26, "magnetic_order": "ferromagnetic", "kind_of_order_is_decided_in_this_method": false}, "notes_on_the_results": {"notes": ["The remaining notes are on the crystal's structure and ground state.", "The magnetic order is undecided, since the lowest states are too close to rank with confidence.", "The gap depends on the order: in r²SCAN+U and on the same k-points, another state, with opposed spins and no net moment, has a gap that is 0.25 eV wider."]}, "run_times": {"this_property": ["HSE06 single point (9 atoms, 3×3×3 k-mesh, spin-polarised): 12 s on 16 vCPUs (Intel Xeon).", "HSE06 DFPT permittivity and Born charges with their ground state (9 atoms, 3×3×3 k-mesh, further k-points of its own for the field's response, spin-polarised): 3.1 min on 16 vCPUs (Intel Xeon).", "Together these used 53 vCPU-minutes."]}}